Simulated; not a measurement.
{"formula": "Sc7Pd3", "space_group": "P6_3mc", "property": "magnetic ground state among collinear orders", "method": {"name": "r²SCAN", "program": "dft", "known_error": "On metals with no moment on V to Ni or in an f shell in our tests, it told rightly whether a magnet has a net moment or is an antiferromagnet in 4 of 7, gave moments to 7 of 18 that have no magnetic order, and made weak magnets' moments several times too large. Its competing phases and elements may have used any of our builds. Put on one zero, their energies agreed within 0.13 meV per atom in nine of ten, but about one magnetic run in fifty ended in another state."}, "notes": ["The moments are spins alone, and a site's is that within a sphere whose radius is about 0.4 of its atom's shortest bond.", "A label such as Sc1 counts that element's sites, in the structure's order.", "The polarisation is averaged over about 0.1 eV.", "r²SCAN can give a metal moments that are too large, or that the real one lacks, and can choose the wrong order."], "caution": "Some of these results are doubtful; see the notes after them.", "values": {"magnetic_order": "ferromagnetic", "kind_of_order_is_decided_in_this_method": true, "net_moment_μB_per_formula_unit": 2.67, "magnetisation_T": 0.14, "site_moments_μB": {"Sc1": 0.33, "Sc2": 0.1, "Sc3": 0.19, "Pd": 0.03}, "spin_polarisation_at_fermi_level_percent": 23, "list_of_orders": [{"order": "parallel spins", "energy_meV_per_magnetic_atom": 0}, {"order": "spins opposed in all of the Sc1–Sc3 pairs at 3.70 Å and half of the Sc1–Sc1 pairs at 6.09 Å (0.2 μB on only 5/8 of the Sc)", "energy_meV_per_magnetic_atom": 13.8}, {"order": "spins opposed in all of the Sc1–Sc1 pairs at 6.09 Å (0.3 μB on only 1/4 of the Sc)", "energy_meV_per_magnetic_atom": 19.7}]}, "structure": {"cell": {"a": 9.251, "c": 5.832}, "sites": [["Sc", "2b", "1/3", "2/3", 0], ["Sc", "6c", 0.1256, 0.8744, 0.1756], ["Sc", "6c", 0.4625, 0.5375, 0.4737], ["Pd", "6c", 0.192, 0.808, 0.7422]], "relaxed_in": "r²SCAN", "starting_structure": "a calculated one from the Alexandria database"}, "ground_state": {"method": "r²SCAN", "program": "dft", "energy_above_hull_meV_per_atom": 65}, "notes_on_the_results": {"notes": ["By their coarse meshes of k-points, the list's energies can be several meV off.", "This is the lowest state found from eight collinear starts. The list's distances and energies, per magnetic atom, are from rougher runs with fewer k-points, on the structure relaxed from parallel spins. With the full k-points, and relaxed only where that promised a gain, the best other state lies 13.7 meV per magnetic atom higher. The list leaves out the state without moments, which lies at +44. The atoms that count as magnetic here are 4/7 of the Sc."]}}